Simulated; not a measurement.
{"formula": "Ba2In5P5", "space_group": "Pnma", "property": "point defect", "of": {"defect": "C on P's site", "site": ["P", "4c", 0.3025, 0.25, 0.1249]}, "method": {"name": "r²SCAN+rVV10 supercell at one k-point, searched from several starting structures in PBEsol, corrected for its size, and set against HSE06's band edges", "program": "VASP 6.6.1, with our DFT code for the band edges and the permittivity, and pydefect 0.10.1 for the correction", "known_error": "Twenty-four acceptors' levels were 0.26 eV from measured ones on average, and mostly too deep; formation energies were 0.5 eV off for Schottky and Frenkel pairs, nearly all in halides, and a like calculation of neutral oxygen vacancies was 0.8 eV off."}, "notes": ["Charges from +1 to −1 were calculated, in a supercell of 144 atoms whose images lie 12.5 Å apart. There, at one mean-value k-point, away from Γ, VASP relaxed twelve defect structures with PBEsol, and then, with r²SCAN+rVV10, the best at each charge that the defect held. A relaxation stops, often at its first step in the second functional, once it is predicted to gain under 4 meV more in the first or 8 meV in the second, and that gain is counted. One that runs out of steps may have up to 50 meV left. The size correction (after Kumagai and Oba) uses a static permittivity of 18 to 22 by axis. Of three sites it is on the one that is lowest at a charge of −1, by 0.12 and 0.21 eV in PBEsol. Its other charges were started only there, and on another site its levels may differ. Of the five sites that P has, only three were calculated.", "Only the nearest neighbours are listed, so longer bonds may be left out."], "caution": "Some of these results are doubtful; see the notes after them.", "structure": {"cell": {"a": 17.316, "b": 4.17, "c": 17.519}, "sites": [["Ba", "4c", 0.0196, 0.25, 0.1216], ["Ba", "4c", 0.0415, 0.25, 0.63], ["In", "4c", 0.1576, 0.25, 0.3102], ["In", "4c", 0.1717, 0.25, 0.9412], ["In", "4c", 0.2897, 0.25, 0.6258], ["In", "4c", 0.3134, 0.25, 0.2767], ["In", "4c", 0.3298, 0.25, 0.9725], ["P", "4c", 0.084, 0.25, 0.4412], ["P", "4c", 0.1046, 0.25, 0.8088], ["P", "4c", 0.3025, 0.25, 0.1249], ["P", "4c", 0.3849, 0.25, 0.5116], ["P", "4c", 0.3917, 0.25, 0.7353]], "relaxed_in": "r²SCAN+rVV10", "starting_structure": "a measured one from the Crystallography Open Database"}, "values": {"host_band_gap_eV": 0.86, "stable_charges": [0, -1], "transition_levels": [{"charges": "0/-1", "above_valence_band_eV": 0.03, "below_conduction_band_eV": 0.83, "kind": "shallow acceptor"}], "formation_energy_with_fermi_level_at_valence_band_top_eV": {"0": 2.77, "-1": 2.79}, "formation_energy_with_fermi_level_in_mid_gap_eV": 2.37, "growth_for_these_energies": {"favours_the_defect": "most", "chemical_potentials_from_elements_at_0_K_eV": {"C": 0.0, "P": -0.69}, "in_equilibrium_with": ["elemental C", "solid BaIn₂P₂ from the Materials Project", "solid BaIn₄ from the Materials Project"]}}, "ground_state": {"method": "r²SCAN+rVV10", "program": "our DFT code", "energy_above_hull_meV_per_atom": 0, "magnetic_order": "none"}, "notes_on_the_results": {"notes": ["Aligned by the mean electrostatic potential, HSE06's valence-band top lies 0.15 eV below r²SCAN+rVV10's, and its conduction-band bottom 0.14 eV above r²SCAN+rVV10's, whose gap is 0.57 eV with the supercell's settings. Unless it is said below, a deep level stays put while those edges move, so its depth changes by that edge's shift.", "The level (0/−1) is shallow: no deeper state of its hole was found by a search that began in PBEsol, and a hydrogen-like model with a calculated band mass of 0.75 free-electron masses binds it by roughly 0.025 eV.", "At a charge of −1, it has 4 In at 2.34 to 2.37 Å, where P had 4 In at 2.63 to 2.71 Å.", "With the Fermi level at the valence-band top, the formation energy is 5.14 eV at a charge of +1. By these runs that charge is never stable, and in a larger cell the defect may not keep it.", "The remaining notes are on the crystal's structure and ground state.", "At its size, the gap in r²SCAN+rVV10 is typically 20 to 40% too narrow, by our tests, and can be under half the real one."]}, "run_times": {"this_property": ["Our DFT code, r²SCAN single point (48 atoms, 8 k-points): 37 s on 4 vCPUs (AMD EPYC).", "Our DFT code, r²SCAN single point (48 atoms, 40 k-points): 25 s on 16 vCPUs (AMD EPYC).", "Our DFT code, r²SCAN single point with band energies, 2 runs (48 atoms, 24 k-points): 30 s (bands at 5 k-points) and 77 s (bands at 68 k-points) on 16 vCPUs (AMD EPYC).", "Our DFT code, HSE06 single point with band energies (48 atoms, 5 k-points, bands at 1 k-point): 4.8 min on 32 vCPUs (AMD EPYC).", "Our DFT code, r²SCAN single point with band energies (48 atoms, 24 k-points, bands at 4 k-points): 43 s on 4 vCPUs (Intel Xeon 6975P-C).", "Our DFT code, r²SCAN DFPT Γ-point phonons, permittivity and Born charges with their ground state (48 atoms, 40 k-points, further k-points of its own for the field's response): 27 min on 16 vCPUs (AMD EPYC).", "pydefect, finite-size charge corrections, 14 runs: 2 to 4 s each on 4 vCPUs, summing to 42 s.", "Its runs, timed or not, include those on the perfect crystal, and any on an element, but not those behind its hull of competing phases."]}}